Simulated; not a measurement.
{"what": "the Hf 4f and O 1s XPS lines at a defect", "defect": "a vacancy of O", "place": "4.4 Å into the amorphous HfO₂ from interface 1, amorphous In₃GaZn₂O₈ under amorphous HfO₂", "stack": "amorphous HfO₂ on amorphous In₃GaZn₂O₈", "series": ["XPS lines: the O vacancy in a stack of amorphous HfO₂ on amorphous In₃GaZn₂O₈, by its depth at interface 1, amorphous In₃GaZn₂O₈ under amorphous HfO₂"], "model": "The clean cell has 260 atoms and is 11.0 × 11.0 Å in the plane. It repeats 14 Å of amorphous In₃GaZn₂O₈ and 12 Å of amorphous HfO₂, with no vacuum. The periodic stack has 14 Å of amorphous In₃GaZn₂O₈ and 12 Å of amorphous HfO₂, with two abrupt interfaces and no hydrogen. Both glasses were melted and quenched together, with walls to keep their cations from mixing, on the learned potential NEP89, and then annealed on the learned potential PET-MAD, while a restraint kept the layers from polarising along the normal. This one was chosen from 8 that r²SCAN relaxed, by their energies, gaps, built-in fields and odd coordinations. It was quenched as InGaZnO₄, and In then replaced half of the Ga, evenly in depth and on the sites with more neighbours. r²SCAN aged it by keeping whichever of 812 local disturbances lowered it, and relaxed its atoms and its period at a fixed area. The glass rearranged on that replacement, with atoms moving by up to 2.3 Å, so a site may have other neighbours than in the InGaZnO₄ stack. The disorder of so small a cell leaves a built-in field of about 0.4 V/nm in the amorphous In₃GaZn₂O₈, in r²SCAN. It is one model of many possible local structures.", "method": "XPS binding energies by ΔSCF in VASP 6.6.1, with plane waves to 420 eV and PAW potentials, in the screened hybrid HSE06, the meta-GGA r²SCAN and the GGA PBEsol, each self-consistent. A binding energy is the total energy with one core electron taken from one atom, less the ground state's, with the atoms held. The valence electrons relax about the hole. The hole is spherical and has no spin, and the other core electrons are frozen, so there are no multiplets, spin–orbit splittings, satellites or widths. The structures were relaxed beforehand in our DFT code's HSE06. The runs have the one k-point (¼, ¼, ¼). The electron leaves the cell, and the hole's periodic images are removed by this study's own solution of Komsa and Pasquarello's model, with the layers' calculated optical permittivities. That leaves a lone hole at its nearest interface, with the thick layer on each side going on for ever, and with any layer of under 8.5 Å between them as it is. No layer has free carriers. The defect has the lowest form that a search found near its site, from starts that were built by rule or proposed by learned potentials. It's named as it was built, and its bonds show what it became. Only a few of the added and near atoms have a hole. Most near ones were picked for a bond to an added atom or for the largest change of their potential in our DFT code, so they aren't typical. Each charge has the spin that a search for lower electronic states found in our DFT code, and keeps it with the hole. Of the charges that stayed at the defect, those given are up to three that HSE06 has lowest as the Fermi level crosses the upper half of the gap of amorphous In₃GaZn₂O₈, with the one at its top, and the neutral one of a bare O vacancy. None under −4 was tried, and those over +4 only for some impurities and added protons. The defect's own images are removed by that model too, with static permittivities, and its cell is lined up with the clean stack at the far atoms. The PAW files are Ga_d, Hf_sv_GW, In_d, O and Zn. VASP's warning from BRMIX comes once, as a charged cell's run starts from neutral atoms' densities, and is harmless there. Where mixing didn't settle, a run went on by direct minimisation, and any error from FEXCP is that first try's.", "known_errors": "Against measurements, this study's HSE06 values (r²SCAN's at metals) were off on average by 0.32 eV (28.4%) in 55 shifts of atoms at interfaces or defects (with the right sign in 50 of the 51 of 0.3 eV or more), 0.33 eV (12.1%) in 16 shifts between layers (with the right sign in 16 of the 16 of 0.3 eV or more) and 0.42 eV (42% of a typical shift of 1 eV) in 38 lines counted from another element's or from a metal's Fermi level. Our marks are 25% with nine right signs in ten for each of the first two groups, and 0.5 eV for the third. By those, the first misses. Without GeO₂'s values, whose miss led us to change Ge's PAW file, the first group was 0.29 eV (26.6%) off, and the first misses. 49 more measured values have no calculated one. A measured peak's assignment to a bonding is itself often inferred, and some were measured on another shell, as Ga's and Ge's 3d. Of the shifts in the first two groups, O's 12 were 0.50 eV (32.1%) off. As a test of the frozen core, HSE06's shifts between gas molecules were set against all-electron ΔSCF in PySCF: Hf 4f was, on average over 3 shifts, 0.29 eV (21%) too large; O 1s was, on average over 15 shifts, 0.02 eV (1%) off. In r²SCAN, a cell of twice the area moved six shifts in three clean stacks by up to 0.04 eV (4% of a shift of 1 eV), and a 4 × 4 mesh of k-points by up to 0.01. A shift between two layers includes this model's interface dipole. Its error can only be judged from the band offsets, which have the functional's own error too. Over this study's defects the size checks average 0.02, 0.03 and 0.07 eV at charges 0, ±1 and ±2 (about 9, 3 and 6% of the initial-state changes), though far-reaching forms have none. At ±3 and ±4, where few have one, the correction for the defect's images averages 0.4 eV (25%). No higher charge has one, so those are the least sure. ", "notes": ["With the defect in charge +2, the defect has rebonded, and left the site at which it was built; O242 lies 1.4 Å from its own site in the clean stack; O97 lies 2.2 Å from its own site in the clean stack; O97 has moved onto the site of O187; 6 bonds beyond the defect's own atoms have formed or broken, so the changes include a rearrangement of the stack.", "No value is given where the ground state's electrons don't lie as in the state that was relaxed. That is so in PBEsol for Hf165 in charge 0, O242 in charge 0 and O97 in charge 0."], "conventions": "A shift is positive where the binding energy is higher, and counts from a layer's mean line in the clean stack: Hf 4f and O 1s from that of the amorphous HfO₂ and O 1s from that of the amorphous In₃GaZn₂O₈. A mean line is that of the layer's regular inner atoms, with their mean initial state and the mean screening of up to three of them. A shift's initial-state part is that of the core's Kohn–Sham level in the ground state, and its final-state part is the rest, which comes from how the hole is screened. Where both layers have an element, each atom's shift counts from the layer in which it lies. No shift between the two layers is given, since this model's interface dipole is probably far from a real stack's. Each binding energy is calculated as a difference from the same line in a gas, and put on an absolute scale by the measured O 1s at 539.9 eV in H₂O (as given in Huang, J. Chem. Theory Comput., 20, 7990, 2024). A shift uses no measured value. The valence edge of amorphous In₃GaZn₂O₈ is its bulk's, at the layer's middle in the clean stack, in each functional's own bands, and a crystal's includes spin–orbit coupling. Its distance from this cell's last filled level is our DFT code's, with r²SCAN's for PBEsol. A measurement from the Fermi level is higher by that level's height over the edge. An IAO charge is an atom's charge in our DFT code's intrinsic atomic orbitals, in HSE06, without the hole. Atoms keep their numbers in the clean stack. A depth counts from the plane that divides two layers, which an interface's own atoms can lie on either side of. Interface 1 is amorphous In₃GaZn₂O₈ under amorphous HfO₂. Interface 2 is amorphous In₃GaZn₂O₈ over amorphous HfO₂. Added atoms follow the last. A change is an atom's binding energy with the defect, less its own in the clean stack. Places in Å count from the defect's centre, with z across the layers. A size check is what a cell of twice the area, relaxed again, would add to a line's initial-state part, going by the potential at that atom in our DFT code's HSE06. The values don't include it.", "mean_lines_of_the_clean_stack": [{"line": "O 1s", "layer": "amorphous In₃GaZn₂O₈", "inner_atoms": 45, "of_which_a_hole_counts_in_the_mean": 3, "shift_eV": "the zero", "O 1s binding energy from the valence edge of amorphous In₃GaZn₂O₈, eV": {"HSE06": 527.84, "r²SCAN": 528.68, "PBEsol": 529.04}, "standard_deviation_of_their_initial_state_shifts_in_PBEsol_eV": 0.3, "slope_of_the_layer's_initial_state_shifts_along_z_in_PBEsol_eV_per_nm": -0.44, "part of the line that is screening by the other layers, in the continuum model, eV": 0.0}, {"line": "Hf 4f", "layer": "amorphous HfO₂", "inner_atoms": 20, "of_which_a_hole_counts_in_the_mean": 3, "shift_eV": "the zero", "Hf 4f binding energy on a scale that puts the mean O 1s line of the amorphous HfO₂ at 531 eV, less that of gaseous HfF₄ from the vacuum, eV": {"HSE06": -8.03, "r²SCAN": -7.96, "PBEsol": -8.09}, "standard_deviation_of_their_initial_state_shifts_in_PBEsol_eV": 0.27, "slope_of_the_layer's_initial_state_shifts_along_z_in_PBEsol_eV_per_nm": 0.06, "part of the line that is screening by the other layers, in the continuum model, eV": 0.0}, {"line": "O 1s", "layer": "amorphous HfO₂", "inner_atoms": 43, "of_which_a_hole_counts_in_the_mean": 3, "shift_eV": "the zero", "standard_deviation_of_their_initial_state_shifts_in_PBEsol_eV": 0.28, "slope_of_the_layer's_initial_state_shifts_along_z_in_PBEsol_eV_per_nm": 0.06, "part of the line that is screening by the other layers, in the continuum model, eV": 0.0}], "the_same_atoms_in_the_clean_stack": [{"atom": "Hf165", "place": "6.0 Å into the amorphous HfO₂ from interface 2", "bonds_angstrom": {"O138": 2.04, "O223": 2.109, "O187": 2.119, "O140": 2.131, "O127": 2.163, "O131": 2.235, "O71": 2.24}, "iao_charge": 1.5, "Hf 4f shift, eV": {"HSE06": -0.14, "r²SCAN": -0.13, "PBEsol": -0.14}, "parts_of_PBEsol's_shift_eV": {"initial_state": -0.12, "final_state": -0.02}}, {"atom": "O242", "place": "1.4 Å into the amorphous HfO₂ from interface 1", "bonds_angstrom": {"Hf178": 2.009, "Hf147": 2.045, "Zn60": 2.069}, "bond_angles_degrees": [83, 125, 146], "iao_charge": -0.89, "O 1s shift, eV": {"HSE06": -0.79, "r²SCAN": -0.74, "PBEsol": -0.72}, "parts_of_PBEsol's_shift_eV": {"initial_state": -0.61, "final_state": -0.11}}, {"atom": "O97", "place": "3.3 Å into the amorphous HfO₂ from interface 1", "bonds_angstrom": {"Hf172": 2.066, "Hf163": 2.176, "Hf178": 2.228, "Hf179": 2.356}, "iao_charge": -0.77, "O 1s shift, eV": {"HSE06": 0.0, "r²SCAN": -0.01, "PBEsol": 0.02}, "parts_of_PBEsol's_shift_eV": {"initial_state": 0.04, "final_state": -0.02}}], "with_the_defect": [{"charge": "+2", "net_spin_moment_mu_B": 0, "Fermi levels at which our DFT code's HSE06 has it lowest of the charges that stayed at the defect, in eV over the valence edge of amorphous In₃GaZn₂O₈ where that layer comes nearest, in a gap of 2.26 eV": [0.0, 2.26], "place": "4.4 Å into the amorphous HfO₂ from interface 1", "new_bonds_angstrom": {"Zn60–O82": 2.05, "O97–Hf165": 2.2, "Hf172–O242": 2.12}, "broken_bonds_angstrom": {"Ga20–O82": 3.26, "Zn42–O218": 2.94, "Zn60–O242": 3.85, "O97–Hf163": 3.44, "O97–Hf178": 4.45}, "atoms_with_a_hole": [{"atom": "Hf165", "which": "2.1 Å from the defect's centre", "place": "6.1 Å into the amorphous HfO₂ from interface 2", "bonds_angstrom": {"O138": 2.032, "O223": 2.106, "O127": 2.152, "O140": 2.168, "O97": 2.198, "O131": 2.212, "O71": 2.222}, "iao_charge": 1.54, "Hf 4f shift, eV": {"HSE06": 0.26, "r²SCAN": 0.25, "PBEsol": 0.21}, "parts_of_PBEsol's_shift_eV": {"initial_state": 0.24, "final_state": -0.03}, "change_eV": {"HSE06": 0.4, "r²SCAN": 0.38, "PBEsol": 0.35}, "parts_of_PBEsol's_change_eV": {"initial_state": 0.36, "final_state": -0.01}}, {"atom": "O242", "which": "3.5 Å from the defect's centre", "place": "2.1 Å into the amorphous HfO₂ from interface 1", "bonds_angstrom": {"Hf172": 2.122, "Hf178": 2.131, "Hf147": 2.339}, "bond_angles_degrees": [93, 127, 139], "iao_charge": -0.82, "O 1s shift, eV": {"HSE06": 0.33, "r²SCAN": 0.32, "PBEsol": 0.26}, "parts_of_PBEsol's_shift_eV": {"initial_state": 0.51, "final_state": -0.25}, "change_eV": {"HSE06": 1.12, "r²SCAN": 1.06, "PBEsol": 0.98}, "parts_of_PBEsol's_change_eV": {"initial_state": 1.11, "final_state": -0.13}}, {"atom": "O97", "which": "0.3 Å from the defect's centre", "place": "4.3 Å into the amorphous HfO₂ from interface 1", "bonds_angstrom": {"Hf172": 2.003, "Hf165": 2.198, "Hf179": 2.206}, "bond_angles_degrees": [91, 119, 132], "iao_charge": -0.8, "O 1s shift, eV": {"HSE06": 0.53, "r²SCAN": 0.51, "PBEsol": 0.42}, "parts_of_PBEsol's_shift_eV": {"initial_state": 0.5, "final_state": -0.08}, "change_eV": {"HSE06": 0.53, "r²SCAN": 0.52, "PBEsol": 0.4}, "parts_of_PBEsol's_change_eV": {"initial_state": 0.46, "final_state": -0.06}}], "near_atoms_angstrom": {"O97": [-0.24, -0.16, -0.15], "Hf165": [-0.7, 0.52, 1.89], "Hf172": [-0.27, -1.97, -1.01], "Hf179": [-1.45, 1.47, -1.01], "O131": [1.38, 1.27, 1.83], "O127": [-2.5, 0.59, 0.72], "O140": [-0.72, 2.47, 0.95], "O128": [-0.66, 0.8, -2.8], "O129": [0.35, 2.7, -1.39], "O223": [-1.78, -1.22, 2.38], "O232": [-1.43, -2.91, 0.3], "Hf159": [1.44, 2.94, 0.67], "O243": [1.12, -3.28, -0.09], "O201": [2.62, -1.81, -1.37], "O242": [-1.95, -1.88, -2.29], "O254": [2.11, -1.52, 2.42], "Hf163": [-3.22, -1.55, 0.85]}, "PBEsol's initial-state changes of the near atoms' lines, with no hole, eV": {"O97 1s": 0.46, "Hf165 4f": 0.36, "Hf172 4f": 0.15, "Hf179 4f": 0.14, "O131 1s": 0.24, "O127 1s": 0.19, "O140 1s": 0.4, "O128 1s": 0.27, "O129 1s": 0.28, "O223 1s": 0.26, "O232 1s": 0.28, "Hf159 4f": 0.23, "O243 1s": 0.17, "O201 1s": 0.04, "O242 1s": 1.11, "O254 1s": 0.11, "Hf163 4f": 0.33}}, {"charge": "0", "net_spin_moment_mu_B": 0, "Fermi levels at which our DFT code's HSE06 has it lowest of the charges that stayed at the defect, in eV over the valence edge of amorphous In₃GaZn₂O₈ where that layer comes nearest, in a gap of 2.26 eV": "none", "place": "4.4 Å into the amorphous HfO₂ from interface 1", "atoms_with_a_hole": [{"atom": "Hf165", "which": "2.1 Å from the defect's centre", "place": "6.0 Å into the amorphous HfO₂ from interface 2", "bonds_angstrom": {"O138": 2.041, "O223": 2.102, "O140": 2.128, "O127": 2.154, "O131": 2.202, "O71": 2.24, "Hf172": 3.729}, "iao_charge": 1.26, "Hf 4f shift, eV": {"HSE06": -0.7, "r²SCAN": -0.65}, "change_eV": {"HSE06": -0.56, "r²SCAN": -0.52}, "size_check_eV": 0.01}, {"atom": "O242", "which": "4.9 Å from the defect's centre", "place": "1.4 Å into the amorphous HfO₂ from interface 1", "bonds_angstrom": {"Hf178": 2.008, "Hf147": 2.044, "Zn60": 2.081}, "bond_angles_degrees": [83, 123, 148], "iao_charge": -0.89, "O 1s shift, eV": {"HSE06": -0.78, "r²SCAN": -0.7}, "change_eV": {"HSE06": 0.01, "r²SCAN": 0.04}, "size_check_eV": 0.01}, {"atom": "O97", "which": "2.5 Å from the defect's centre", "place": "3.3 Å into the amorphous HfO₂ from interface 1", "bonds_angstrom": {"Hf172": 2.028, "Hf163": 2.188, "Hf178": 2.303, "Hf179": 2.321}, "iao_charge": -0.76, "O 1s shift, eV": {"HSE06": 0.02, "r²SCAN": 0.05}, "change_eV": {"HSE06": 0.03, "r²SCAN": 0.06}, "size_check_eV": 0.01}], "near_atoms_angstrom": {"Hf172": [-0.16, -1.88, -0.8], "Hf165": [-0.65, 0.59, 1.94], "Hf179": [-1.55, 1.26, -1.07], "O97": [-1.97, -1.02, -1.08], "O127": [-2.48, 0.7, 0.8], "O131": [1.43, 1.31, 1.9], "O140": [-0.68, 2.52, 1.03], "O129": [0.3, 2.65, -1.44], "O128": [-0.72, 0.75, -2.89], "O223": [-1.7, -1.18, 2.35], "O232": [-1.28, -3.04, 0.42], "Hf159": [1.43, 2.93, 0.67], "O201": [2.48, -1.8, -1.36], "Hf163": [-3.1, -1.49, 0.73], "O243": [1.18, -3.32, -0.04], "O254": [2.14, -1.51, 2.46], "O89": [0.31, -2.8, -2.49], "O242": [-2.7, -2.72, -3.02]}}], "agreement_of_the_functionals_on_the_changes": {"margin": 0.1, "all methods": {"on_each_atom's_sign": {"agree": 4, "disagree": 0, "too_close_to_tell": 2}, "on_each_pair's_order": {"agree": 13, "disagree": 0, "too_close_to_tell": 2}}, "r²SCAN against HSE06": {"on_each_atom's_sign": {"agree": 4, "disagree": 0, "too_close_to_tell": 2}, "on_each_pair's_order": {"agree": 14, "disagree": 0, "too_close_to_tell": 1}, "mean_difference": 0.00167, "mean_absolute_difference_as_percent_of_the_mean_size": 7.2, "mean_absolute_difference_in_changes_between_atoms_as_percent_of_their_mean_size": 6.7}, "PBEsol against HSE06": {"on_each_atom's_sign": {"agree": 3, "disagree": 0}, "on_each_pair's_order": {"agree": 2, "disagree": 0, "too_close_to_tell": 1}, "mean_difference": -0.107, "mean_absolute_difference_as_percent_of_the_mean_size": 15.6, "mean_absolute_difference_in_changes_between_atoms_as_percent_of_their_mean_size": 12.5}}, "median minutes for one hole on 32 CPUs, with each functional starting from the last one's orbitals": {"PBEsol": 12.6, "r²SCAN": 8.6, "HSE06": 101.5}, "run_times": ["single points of the ground state in VASP, in PBEsol, then r²SCAN, then HSE06, 3 runs (259 to 260 atoms): 8,564 to 9,295 s each on 32 vCPUs (AMD EPYC).", "single points with a core hole in VASP, in PBEsol, then r²SCAN, then HSE06, 18 runs (259 to 260 atoms): 5,144 to 14,204 s each on 32 vCPUs (AMD EPYC, Intel Xeon)."]}